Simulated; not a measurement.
{"material": "amorphous Hf₅₉Ti₂₄Ta₁₇ oxide", "nominal_atomic_percent": {"Hf": 19.12, "O": 67.59, "Ta": 5.51, "Ti": 7.78}, "how_its_cells_were_made": "The learned potential PET-MAD-S 1.6 cooled 6 melts of about 101 atoms (starting temperature 4000 to 4400 K) at 87 to 97 K/ps, with its pressure corrected to DFT's, to 45% of their starting temperature, and then to 300 K in a few ps. VASP, in r²SCAN+rVV10 without spin, then relaxed each glass's atoms and volume at 0 K. Springs kept the hot anions from pairing. So fast a quench leaves more disorder than a real glass has, and the composition may really crystallise or unmix.", "cell": "Number 3 of 6. One cell's values scatter about the glass's.", "atoms_in_the_cell": {"Hf": 20, "O": 68, "Ta": 4, "Ti": 9}, "structure": {"method": "A learned potential's quench, last relaxed in r²SCAN+rVV10 by our DFT code.", "cubic_cell_side_angstrom": 10.713, "positions_angstrom": {"Hf": [[9.02, 5.24, 5.96], [4.76, 0.57, 9.52], [9.43, 10.35, 0.3], [4.58, 5.76, 7.65], [2.84, 6.73, 2.43], [10.23, 8.03, 8.78], [5.23, 8.71, 6.9], [7.98, 0.23, 7.86], [3.23, 9.77, 4.61], [0.37, 8.73, 3.09], [2.07, 10.11, 0.42], [1.21, 1.45, 4.97], [6.58, 0.14, 4.7], [3.61, 1.52, 2.38], [1.58, 7.46, 6.01], [6.53, 3.15, 6.89], [7.48, 5.67, 8.94], [5.13, 7.99, 10.15], [1.35, 4.22, 6.98], [9.22, 4.11, 1.03]], "O": [[4.33, 7.67, 1.42], [2.06, 4.21, 8.88], [10.14, 4.04, 7.57], [3.33, 8.48, 6.22], [2.21, 0.18, 6.39], [2.64, 0.28, 9.16], [5.95, 7.23, 8.33], [4.8, 10.55, 5.9], [9.27, 0.74, 9.37], [2.59, 4.82, 3.94], [4.74, 3.15, 2.79], [10.49, 8.24, 5.04], [5.32, 2.38, 5.22], [7.97, 2.4, 8.19], [0.39, 1.55, 7.85], [4.87, 1.85, 7.86], [4.56, 6.14, 3.5], [1.23, 10.29, 4.04], [2.58, 5.47, 0.96], [8.68, 4.29, 9.8], [3.72, 6.62, 9.43], [7.92, 0.78, 1.01], [2.28, 7.98, 4.08], [1.66, 8.39, 1.5], [5.56, 0.47, 2.82], [9.92, 1.11, 4.99], [6.4, 4.9, 4.35], [10.44, 2.71, 10.63], [7.19, 1.18, 6.28], [9.36, 9.47, 7.34], [8.05, 6.97, 5.27], [2.36, 1.45, 0.77], [2.48, 2.71, 6.24], [7.47, 1.73, 3.63], [5.2, 8.91, 3.95], [5.35, 6.88, 5.98], [9.11, 6.11, 1.12], [0.38, 5.73, 5.76], [7.1, 7.26, 2.78], [7.35, 3.59, 1.5], [0.65, 6.55, 3.02], [4.62, 4.34, 6.23], [6.78, 6.71, 10.61], [9.71, 2.39, 2.43], [4.59, 9.32, 8.65], [0.51, 4.19, 1.77], [1.05, 8.62, 7.53], [6.46, 9.04, 0.9], [9.05, 6.64, 7.93], [7.31, 5.06, 7.02], [8.8, 8.59, 10.17], [1.7, 2.28, 3.05], [9.39, 4.72, 3.82], [5.74, 4.48, 8.68], [0.32, 0.17, 1.44], [9.38, 8.84, 1.92], [3.31, 10.16, 2.46], [4.14, 9.81, 0.22], [8.19, 9.71, 4.28], [0.5, 9.73, 9.81], [2.57, 5.92, 6.96], [6.59, 10.71, 9.17], [5.15, 1.62, 0.58], [3.32, 1.14, 4.38], [0.36, 3.35, 5.03], [0.7, 6.68, 9.64], [7.04, 9.4, 6.47], [8.24, 3.39, 5.64]], "Ta": [[0.6, 4.76, 3.58], [8.01, 7.59, 1.2], [4.56, 4.32, 4.27], [6.7, 1.87, 1.79]], "Ti": [[3.99, 1.6, 6.24], [2.16, 5.68, 9.94], [9.11, 2.51, 4.26], [9.67, 2.68, 8.85], [6.26, 6.7, 4.34], [1.27, 10.68, 8.03], [5.06, 9.29, 2.1], [8.76, 8.69, 5.63], [0.65, 2.13, 1.5]]}}, "density": {"method": "The volume that VASP's r²SCAN+rVV10 gave after the learned potential's quench.", "known_error": "It was 4% from the measured density (root mean square) in 45 oxide glasses and dense films.", "g_per_cm3": 7.85}, "thermal_conductivity": {"method": "Calculated by the harmonic theory of Allen and Feldman, in r²SCAN+rVV10 without spin, by our plane-wave PAW DFT code. That relaxed the cell's atoms again at its volume, to 0.003 eV/Å, and found its force constants by perturbation theory, at 500 eV and Γ. They were interpolated to 4×4×4 wavevectors, with the long-ranged forces of the Born charges. A mode's diffusivity sums its couplings to the others by the heat flux, and we gave that sum's delta function a Gaussian's standard deviation of 1.2 meV, which is four spacings of the lower half of the modes. The modes have Bose–Einstein statistics, and the structure is frozen at every temperature. Anharmonicity, the long free paths of sound waves, any electrons' heat and a film's interfaces are left out.", "known_error": "It usually reads low, and it failed its check on films. For about 55 bulk oxide glasses at room temperature, it gave a median 0.8 of the measured value, and 0.65 to 1.1 for eight in ten. About a quarter of those were measured as diffusivities, which we multiplied by our own heat capacities. For 19 oxide and nitride films the median was 0.8 too, but that range was 0.5 to 1.6, and it predicted the changes between one laboratory's films no better than assuming none. In–Zn and In–Ga–Zn oxides read 0.45 to 0.75, and no oxide of Hf or Zr could be checked. Other temperatures are nearly unchecked, and the cold values can be much lower still, as Si₃N₄'s was at 100 K.", "at_300_k_w_per_m_k": 0.854, "along_x_y_and_z_at_300_k_w_per_m_k": [0.881, 0.802, 0.878], "by_temperature_w_per_m_k": {"100 K": 0.386, "150 K": 0.552, "200 K": 0.683, "250 K": 0.781, "300 K": 0.854, "400 K": 0.946, "500 K": 0.999, "600 K": 1.03}}, "dielectric_response": {"method": "Perturbation theory in r²SCAN+rVV10 by our DFT code, on a shifted 2×2×2 mesh, with the ions' part from the harmonic modes at Γ. One soft mode can dominate that part in a cell.", "known_error": "These weren't themselves checked against measurements. In 356 oxide cells both constants were a median 2% above those of a method in VASP, whose static constant erred by about 25% against measured oxides. That one was 1.6 to 1.8 times too high for five of nine films with much La or Zr, and only 0.4 to 0.6 of the four highest measured constants, those of Nb₂O₅, SrTa₂O₆, LaLuO₃ and a bismuth borate.", "electronic_dielectric_constant": 4.67, "static_dielectric_constant": 21.1, "mean_born_charges_e": {"Hf": 5.12, "O": -2.53, "Ta": 6.15, "Ti": 5.0}}, "run_times": ["r²SCAN+rVV10 relaxation, perturbation theory with a field and Allen–Feldman sums in our DFT code (101 atoms): 831 s on 16 vCPUs (AMD EPYC)."]}